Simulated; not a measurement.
{"material": "amorphous In₅₃Sn₄₇ oxide", "family": "amorphous oxide semiconductors", "design": {"base": "In", "second": "Sn", "second_percent": 47, "third": null, "third_percent": 0, "fourth": null, "fourth_percent": 0}, "nominal_atomic_percent": {"In": 19.38, "O": 63.44, "Sn": 17.18}, "method": "One cell of this glass, which learned potentials quenched from the melt and DFT then relaxed. One cell's values scatter about the glass's. Springs kept the hot anions from pairing. So fast a quench leaves more disorder than a real glass has, and the composition may really crystallise or unmix. VASP then calculated the cells in r²SCAN+rVV10 at one k-point, without spin. A cell counts as relaxed if no force is over 0.15 eV/Å. A learned potential proposes how the ions follow a strain or a field, and directions in which it slides are pinned. That can leave one cell's modulus a fifth too high. The moduli are Voigt's averages, an upper bound. Neighbours are counted within 1.32 times the cation's usual distance to its three nearest anions, and their means are over the cations. The mean bond length averages each kind of bond's median. The formation energy is from the elements' crystals and molecules, whose runs had their own cutoff and k-meshes, with no correction. The electrons' responses are plain r²SCAN's. ε∞ is from our DFT code, by perturbation theory on a 3×3×3 mesh, with the cells as VASP had relaxed them. The ions' part of κ is VASP's, with Born charges from a finite field at one k-point. The spectrum is VASP's, of independent electrons on a 3×3×3 mesh, with the empty bands raised by HSE06's shift. Tauc's line is fitted where α is 30,000 to 200,000 per cm, and no gap is given where it ends well below the cells' lowest transitions. The index is at 633 nm, from our DFT code's ε∞, with that spectrum's dispersion.", "check_against_measurements": {"summary": "Against measurements on dense films and bulk glasses of oxides and oxynitrides, this method's mean error, and its root-mean-square error in a change, were: density 1% low and 5% (45 cases); Young's modulus 18% low and 21% (29 cases); index 1% high and 3% (34 cases); dielectric constant κ 3% low and 37% (76 cases); Tauc gap 13% low and 23% (31 cases, and 1 with no value). Over amorphous materials of all sorts, they were 1% high and 2% for 50 bond lengths, and 1% high and 13% for 53 coordination numbers. No formation energy or thermal conductivity was compared. Those cases had ε∞ from VASP's finite field at one k-point, so the index and κ with our DFT code's ε∞ haven't been compared with measurements.", "properties": {"density": {"bar": "met", "least_change_taken_as_resolved": "12%"}, "Young's modulus": {"bar": "missed, with an error in a change of 21% (23% among films), against a bar of 11% and 64% for predicting no change", "least_change_taken_as_resolved": "26%"}, "refractive index": {"bar": "missed, with an error in a change of 4.1% among films, against a bar of 3.5% and 19% for predicting no change", "least_change_taken_as_resolved": "7%"}, "dielectric constant κ": {"bar": "missed, with an error in a change of 37% (45% among films), against a bar of 15% and 90% for predicting no change", "least_change_taken_as_resolved": "57%"}, "mean bond length": {"bar": "missed, with an error in a change of 2.7% among films, against a bar of 2% and 22% for predicting no change", "least_change_taken_as_resolved": "4%"}, "mean coordination number": {"bar": "missed, with an error in a change of 13% (15% among films), against a bar of 10% and 69% for predicting no change", "least_change_taken_as_resolved": "17%"}}}, "atoms_in_the_cell": {"In": 20, "O": 66, "Sn": 18}, "density_g_per_cm3": 6.855, "youngs_modulus_gpa": 122.915, "mean_coordination": 5.895, "mean_bond_length_angstrom": 2.119, "formation_energy_ev_per_atom": -1.797, "static_dielectric_constant": 16.403, "refractive_index": 2.169, "bulk_modulus_gpa": 115.849, "shear_modulus_gpa": 46.447, "electronic_dielectric_constant": 4.44, "hse06_gap_between_levels_at_gamma_ev": 2.153, "failures": [], "structure_from_the_learned_potential": {"cubic_cell_side_angstrom": 11.014, "positions_angstrom": {"In": [[3.659, 9.276, 7.819], [4.412, 1.258, 4.021], [6.473, 9.138, 9.24], [5.314, 5.833, 3.672], [9.301, 1.923, 7.252], [6.948, 10.304, 5.315], [6.814, 5.584, 10.761], [6.594, 6.884, 6.931], [5.299, 1.034, 7.521], [9.343, 1.934, 3.94], [9.937, 3.426, 0.015], [10.543, 9.542, 2.817], [8.289, 7.758, 3.759], [3.475, 6.238, 6.756], [0.7, 4.959, 8.163], [4.02, 3.66, 8.977], [0.748, 7.403, 5.393], [1.79, 4.079, 4.339], [3.836, 6.797, 10.027], [3.075, 9.494, 4.435]], "O": [[8.744, 5.727, 4.103], [2.729, 2.374, 5.18], [3.984, 7.541, 3.22], [3.33, 8.619, 1.029], [8.468, 6.126, 0.67], [4.862, 7.552, 8.054], [8.872, 3.459, 2.14], [5.236, 5.238, 9.556], [5.92, 1.49, 5.449], [0.738, 10.829, 9.732], [8.935, 0.361, 5.637], [1.38, 10.557, 5.476], [6.84, 1.586, 0.677], [5.32, 1.88, 9.598], [3.178, 5.826, 0.873], [0.473, 3.478, 9.61], [1.633, 5.459, 6.056], [5.194, 5.737, 5.769], [3.597, 0.043, 6.819], [8.398, 2.986, 5.479], [0.956, 10.197, 1.493], [7.467, 1.364, 3.122], [0.371, 8.568, 7.209], [9.407, 1.567, 9.498], [9.423, 10.611, 1.008], [10.899, 5.078, 0.938], [10.818, 0.667, 3.387], [5.716, 10.3, 1.396], [2.89, 8.137, 6.087], [10.383, 3.732, 7.123], [3.143, 3.061, 10.793], [1.043, 7.66, 0.57], [4.753, 2.109, 2.026], [5.701, 4.536, 1.371], [6.115, 10.122, 7.332], [7.572, 10.737, 10.09], [3.578, 4.75, 3.379], [4.83, 3.174, 7.14], [5.068, 10.199, 4.267], [0.96, 5.886, 3.359], [10.621, 3.807, 4.257], [10.124, 8.798, 4.781], [7.746, 7.535, 8.572], [2.557, 8.399, 9.362], [9.316, 9.922, 7.978], [1.975, 2.958, 2.448], [7.283, 8.199, 5.515], [2.533, 2.067, 8.334], [6.536, 7.211, 2.663], [10.514, 6.276, 9.277], [7.964, 3.724, 10.339], [2.756, 0.502, 0.234], [9.899, 7.523, 2.282], [7.279, 2.051, 7.753], [0.106, 0.951, 7.202], [0.266, 1.843, 0.638], [10.068, 6.497, 6.543], [2.879, 0.204, 3.157], [7.527, 4.993, 6.785], [2.752, 5.416, 8.576], [6.259, 3.934, 3.986], [5.727, 7.658, 10.89], [9.858, 8.599, 10.146], [4.7, 10.264, 9.701], [8.05, 9.791, 3.272], [1.466, 8.423, 3.571]], "Sn": [[7.393, 1.901, 9.749], [1.509, 1.823, 10.055], [9.33, 4.792, 5.821], [9.753, 7.829, 8.187], [9.689, 10.596, 9.958], [6.42, 3.465, 5.972], [4.749, 0.696, 0.174], [10.087, 5.175, 2.736], [1.873, 9.498, 10.896], [10.208, 6.935, 0.229], [2.199, 7.098, 2.178], [7.624, 10.929, 1.691], [1.975, 1.178, 6.552], [5.192, 8.367, 1.73], [1.366, 1.052, 2.171], [3.587, 3.901, 1.546], [6.798, 3.068, 2.21], [10.525, 10.19, 6.261]]}}, "structure_relaxed_by_dft": {"cubic_cell_side_angstrom": 10.996, "positions_angstrom": {"In": [[3.632, 9.253, 7.792], [4.423, 1.245, 3.996], [6.455, 9.127, 9.222], [5.311, 5.818, 3.662], [9.286, 1.91, 7.239], [6.933, 10.287, 5.304], [6.814, 5.597, 10.736], [6.58, 6.864, 6.93], [5.286, 1.017, 7.538], [9.329, 1.935, 3.934], [9.922, 3.44, 0.016], [10.539, 9.515, 2.814], [8.277, 7.742, 3.766], [3.469, 6.215, 6.747], [0.705, 4.94, 8.145], [4.013, 3.661, 8.967], [0.75, 7.392, 5.382], [1.787, 4.072, 4.328], [3.833, 6.791, 10.017], [3.079, 9.475, 4.419]], "O": [[8.709, 5.706, 4.096], [2.718, 2.367, 5.16], [3.97, 7.515, 3.223], [3.33, 8.634, 1.04], [8.474, 6.096, 0.682], [4.852, 7.544, 8.049], [8.861, 3.458, 2.134], [5.234, 5.234, 9.539], [5.9, 1.467, 5.448], [0.724, 10.811, 9.712], [8.924, 0.36, 5.625], [1.38, 10.531, 5.469], [6.907, 1.607, 0.687], [5.321, 1.904, 9.615], [3.169, 5.821, 0.871], [0.466, 3.473, 9.586], [1.622, 5.441, 6.054], [5.184, 5.721, 5.757], [3.597, 0.034, 6.783], [8.375, 2.976, 5.468], [0.944, 10.189, 1.482], [7.44, 1.366, 3.144], [0.376, 8.547, 7.208], [9.396, 1.565, 9.48], [9.397, 10.568, 1.01], [10.912, 5.072, 0.943], [10.801, 0.663, 3.392], [5.719, 10.297, 1.366], [2.883, 8.112, 6.07], [10.365, 3.72, 7.108], [3.114, 3.063, 10.769], [1.044, 7.661, 0.573], [4.751, 2.09, 1.983], [5.694, 4.539, 1.369], [6.114, 10.098, 7.312], [7.553, 10.732, 10.054], [3.581, 4.725, 3.377], [4.807, 3.162, 7.13], [5.081, 10.147, 4.203], [0.963, 5.881, 3.366], [10.603, 3.803, 4.249], [10.101, 8.775, 4.776], [7.729, 7.503, 8.58], [2.551, 8.386, 9.349], [9.29, 9.895, 7.959], [1.966, 2.959, 2.439], [7.271, 8.18, 5.521], [2.533, 2.049, 8.317], [6.532, 7.206, 2.663], [10.498, 6.255, 9.26], [7.962, 3.752, 10.288], [2.743, 0.504, 0.223], [9.892, 7.491, 2.29], [7.258, 2.052, 7.739], [0.113, 0.948, 7.196], [0.247, 1.844, 0.64], [10.029, 6.494, 6.522], [2.876, 0.207, 3.144], [7.506, 4.975, 6.782], [2.746, 5.412, 8.571], [6.244, 3.913, 3.982], [5.725, 7.664, 10.893], [9.84, 8.578, 10.129], [4.681, 10.285, 9.649], [8.017, 9.772, 3.279], [1.459, 8.422, 3.559]], "Sn": [[7.391, 1.92, 9.735], [1.493, 1.821, 10.035], [9.304, 4.778, 5.813], [9.728, 7.805, 8.173], [9.661, 10.574, 9.941], [6.404, 3.441, 5.97], [4.733, 0.7, 0.173], [10.065, 5.18, 2.729], [1.874, 9.493, 10.877], [10.204, 6.921, 0.226], [2.191, 7.091, 2.176], [7.617, 10.926, 1.712], [1.975, 1.173, 6.535], [5.185, 8.378, 1.757], [1.356, 1.056, 2.167], [3.58, 3.896, 1.535], [6.798, 3.072, 2.203], [10.508, 10.171, 6.254]]}}, "run_times": ["melt and quench on the learned potential PET-MAD-S 1.6, 5 runs (96 to 104 atoms): 7,774 to 12,470 s each on 4 vCPUs (AMD EPYC, Intel Xeon).", "r²SCAN response to a field in our DFT code, 4 runs (101 to 104 atoms): 29 to 35 s each on one H100."]}